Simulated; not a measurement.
{"molecule": "RhH2Cl", "what": "How chlorodihydridorhodium ionises, takes up an electron and breaks into ions, in the gas", "formula": "H2ClRh", "about": "Each species is calculated as one molecule in vacuum, in its lowest form found. Molecules are chosen to fill series, and some have never been made.", "series": ["The ions of MH2Cl, in the gas", "The ions of RhClX2, in the gas", "The ions of RhH2X, in the gas", "The ions of RhHₙCl, in the gas", "The ions of RhH₃₋ₙClₙ, in the gas", "Ions by the loss of H from MH2Cl, in the gas", "Ions by the loss of X from RhClX2, in the gas", "Ions by the loss of H from RhH2X, in the gas", "Ions by the loss of H from RhH₃₋ₙClₙ, in the gas", "Ions by the loss of Cl from MH2Cl, in the gas", "Ions by the loss of Cl from RhClX2, in the gas", "Ions by the loss of X from RhH2X, in the gas", "Ions by the loss of Cl from RhHₙCl, in the gas", "Ions by the loss of Cl from RhH₃₋ₙClₙ, in the gas"], "method": {"program": "PySCF 2.15.1, with density fitting. Our own code converges most of its orbitals, by direct minimisation, moves the atoms, and does some of its sums in a faster order.", "structures": "Relaxed in ωB97X-D3(BJ) and def2-TZVP (def2-SVP on C and H past 12 atoms), with core potentials beyond Kr, and with diffuse s and p functions for an anion. Differences of its forces gave the harmonic vibrations. Hirshfeld's charges and spins rest on spherical, spin-restricted Hartree–Fock atoms in their ground configurations, with fractional fillings.", "search": "A neutral's shapes, conformers and spins were searched with the learned potential OrbMol-v2, and then with DFT. Each ion was relaxed in its likely spins, first in def2-SVP, from the neutral's structure, from forms that the potential proposed and, with up to 8 atoms, from stretched and bent ones. It's the lowest form that any start reached, even if its bonds changed. Other isomers weren't searched for, and may lie lower.", "energies": "Differences of single points on those structures, with all electrons and scalar relativity (X2C), in x2c-TZVPPall with diffuse s, p and d functions (on H, x2c-TZVPall with a diffuse s). Each electronic state is the lowest found in ωB97X-D3(BJ), and the other methods start from it. Open shells are unrestricted, and so is a singlet where that was found to lower it. The main method is ωB97M-V, whose VV10 term is added after convergence, and B2GP-PLYP is a double hybrid. Each species has the spin that is lowest in ωB97M-V, unless all three other functionals put another lower. PBE0, and r²SCAN more so, tend to spread a hole or an extra electron too widely, which makes such ions too stable. An anion counts only if it holds its electron, in ωB97M-V and at its own structure, since the energy of one that doesn't depends on the basis.", "CCSD(T)": "On BHandHLYP's determinant of the same state, in x2c-QZVPPall with diffuse s to f functions (on H, x2c-TZVPPall with diffuse s and p). The empty orbitals are cut to the natural ones with fillings over about 10⁻⁴, and MP2 adds the rest. The valence is correlated, with the outer core of groups 1 to 12 and the filled d shell of groups 13 and 14. It isn't extrapolated to a complete basis.", "shared_terms": "Every method's value includes the same spin–orbit shift, from two-component X2C with Boettger's screening, in a split-valence basis, with 30% exact and 70% non-collinear Slater exchange, whose spin part is scaled where a transition metal's spin would otherwise change. In tests that scaling itself lowered a state by up to 0.14 eV (2% of an ionisation energy), and which states had it isn't recorded. The shift can also miss much of a degenerate level's lowering, which matters most in small radicals of heavy metals. Adiabatic values and thresholds are for 0 K, with the same unscaled zero-point energies. Vertical ones have none. An affinity is positive where the anion lies below the neutral."}, "checks_against_measurements": ["On 24 measured vertical ionisation energies of transition metals' compounds (d⁰ and d¹⁰ halides and oxides, metallocenes and two carbonyls), ωB97M-V is off by a mean of 0.22 eV (2.3%), which passes the limit of 5% that was set beforehand, as do its trends. It had no case like this one, so this counts as unchecked.", "On 23 measured adiabatic ionisation energies of transition metals' compounds (small oxides, carbonyls, Cp compounds and three monofluorides), ωB97M-V is off by a mean of 0.22 eV (2.9%), which passes the limit of 5% that was set beforehand, as do its trends. It had no case like this one, so this counts as unchecked.", "On 36 measured adiabatic electron affinities of transition metals' compounds (mostly oxides and carbonyls, with only two halides), ωB97M-V is off by a mean of 0.20 eV (9.8%), which passes the limit of 12% that was set beforehand, as do its trends. It had no case like this one, so this counts as unchecked.", "On 14 measured vertical detachment energies (two thirds of them of metal halides' closed-shell anions), ωB97M-V is off by a mean of 0.13 eV (2.7%), but that is too few to judge. It gave no value for 1 more. Its mean signed error is -2.0%, and its largest is 0.22 eV. Its differences between related molecules are 17% off, and 5 of the 5 that are clearly not zero have the right sign. The other methods' mean errors are PBE0-D3(BJ) 11.1% on 14, r²SCAN-D4 15.0% on 14, B2GP-PLYP-D3(BJ) 5.4% on 14, CCSD(T) 1.2% on 14.", "On 16 measured thresholds of dissociative ionisation (of halomethanes, three hydrides and three carbonyls), ωB97M-V is off by a mean of 0.25 eV (2.1%), which passes the limit of 3% that was set beforehand, as do its trends. It had no case like this one, so this counts as unchecked.", "Vertical affinities and the other thresholds have no check of their own."], "check_of_the_search": "120 of these molecules, of up to 25 atoms, were drawn at random and calculated again from other starts, with twice the search. Of 63 main-group ones, 59 kept their ionisation energies and adiabatic affinity within 0.05 eV (about 0.5% of an ionisation energy), and in 1 a value changed by over 0.2 eV or only one search found the ion. Of 57 with a transition metal, 54 kept their ionisation energies and adiabatic affinity within 0.05 eV (about 0.5% of an ionisation energy), and in none a value changed by over 0.2 eV or only one search found the ion.", "check_in_a_second_code": "Psi4 1.11 repeated ωB97M-V's single points for 56 small molecules drawn at random, from its own first guess and with no search for the electronic state. Of 99 adiabatic ionisation energies and affinities, 88 agree within 0.02 eV (about 0.2% of an ionisation energy, or 1% of an affinity), and 9 differ by over 0.1 eV. In 8 of those Psi4's total energies are the higher, as they would be if it stopped in a higher state. The median difference is 0.3 meV. ", "doubts": ["Some of these results are doubtful; see the notes after them."], "ionisation": {"vertical_ionisation_energy": {"eV": {"ωB97M-V": 9.56, "PBE0-D3(BJ)": 9.41, "r²SCAN-D4": 9.28, "B2GP-PLYP-D3(BJ)": 9.51, "CCSD(T)": 9.49}, "agreement": "They agree on its sign, and span 0.28 eV (3% of ωB97M-V's).", "of_which_eV": {"spin–orbit": -0.04}}, "adiabatic_ionisation_energy": {"the_ion_is": "rearranged", "eV": {"ωB97M-V": 9.19, "PBE0-D3(BJ)": 9.16, "r²SCAN-D4": 9.24, "B2GP-PLYP-D3(BJ)": 9.38, "CCSD(T)": 9.33}, "agreement": "They agree on its sign, and span 0.22 eV (2% of ωB97M-V's).", "of_which_eV": {"zero-point": 0.01, "spin–orbit": -0.05}}, "the_ion's_relaxation_from_the_neutral's_structure_in_ωB97M-V_eV": -0.38, "the_orbital_that_is_emptied_in_ωB97M-V": {"percent_on": {"Rh 4d": 64, "Cl 3p": 35}, "rms_radius_Å": 1.5, "without_that_electron_it_is_a": "doublet"}, "notes": ["RhH2Cl⁺ has 1 new H–H contact at a bonding distance (0.89 Å).", "A spectrum is unlikely to show the adiabatic value, since that form is so unlike the neutral, and a barrier may lie between them."]}, "attachment": {"vertical_electron_affinity": {"eV": {"ωB97M-V": 1.27, "PBE0-D3(BJ)": 1.33, "r²SCAN-D4": 1.37, "B2GP-PLYP-D3(BJ)": 1.29, "CCSD(T)": 1.31}, "agreement": "They agree on its sign, and span 0.10 eV (8% of ωB97M-V's).", "of_which_eV": {"spin–orbit": 0.0}}, "adiabatic_electron_affinity": {"eV": {"ωB97M-V": 2.44, "PBE0-D3(BJ)": 2.38, "r²SCAN-D4": 2.33, "B2GP-PLYP-D3(BJ)": 2.38, "CCSD(T)": 2.42}, "agreement": "They agree on its sign, and span 0.11 eV (5% of ωB97M-V's).", "of_which_eV": {"zero-point": 0.08, "spin–orbit": 0.03}}, "anion's_vertical_detachment_energy": {"eV": {"ωB97M-V": 3.24, "PBE0-D3(BJ)": 3.11, "r²SCAN-D4": 3.06, "B2GP-PLYP-D3(BJ)": 3.29, "CCSD(T)": 3.3}, "agreement": "They agree on its sign, and span 0.24 eV (7% of ωB97M-V's).", "of_which_eV": {"spin–orbit": -0.04}}, "the_ion's_relaxation_from_the_neutral's_structure_in_ωB97M-V_eV": -1.05, "the_extra_electron's_orbital_in_the_relaxed_anion_in_ωB97M-V": {"percent_on": {"Rh 4d": 79, "Rh 5s": 12, "Cl 3p": 9}, "rms_radius_Å": 1.3, "without_that_electron_it_is_a": "triplet"}}, "breaking": {"a_threshold_is": "The least energy that an electron has to bring, for two parts at rest in their lowest forms. An ion can appear later than that, since no barrier or rate of breaking is calculated, and attachment happens only at the molecule's resonances, which aren't calculated either. A negative threshold means that the step gives out energy. To break a bond into neutrals or an ion pair, an electron usually has to excite the molecule first, which can take several eV more than the energy given. Only the breaks that are listed were calculated, and another, such as one within a ligand or the loss of H2 or HX, may need less.", "breaks": [{"parts": [{"species": "RhHCl", "name": "chlorohydridorhodium", "spins": {"RhHCl": "doublet", "RhHCl⁺": "triplet", "RhHCl⁻": "triplet"}, "in_ωB97M-V_eV": {"adiabatic ionisation energy, to RhHCl⁺ (rearranged)": 7.86, "adiabatic electron affinity": 2.21}, "notes": ["RhHCl⁺ has 1 stretched or broken Rh–H bond (3.03 Å) and 1 new Cl–H contact at a bonding distance (1.29 Å).", "In the search's def2-SVP, the lowest form with the neutral's bonds is a triplet 1.7 eV higher, which may not be a minimum."]}, {"species": "H", "name": "hydrogen atom", "spins": {"H": "doublet", "H⁺": "singlet", "H⁻": "singlet"}, "in_ωB97M-V_eV": {"adiabatic ionisation energy": 13.45, "adiabatic electron affinity": 0.76}}], "thresholds": [{"bond dissociation energy at 0 K": "RhH2Cl → RhHCl + H", "eV": {"ωB97M-V": 2.65, "PBE0-D3(BJ)": 2.61, "r²SCAN-D4": 2.82, "B2GP-PLYP-D3(BJ)": 2.72, "CCSD(T)": 2.81}, "agreement": "They agree on its sign, and span 0.21 eV (8% of ωB97M-V's).", "of_which_eV": {"zero-point": -0.23, "spin–orbit": -0.04}}, {"dissociative ionisation": "e⁻ + RhH2Cl → RhHCl⁺ (rearranged) + H + 2 e⁻", "eV": {"ωB97M-V": 10.51, "PBE0-D3(BJ)": 10.62, "r²SCAN-D4": 11.16, "B2GP-PLYP-D3(BJ)": 10.68, "CCSD(T)": 10.89}, "agreement": "They agree on its sign, and span 0.65 eV (6% of ωB97M-V's).", "of_which_eV": {"zero-point": -0.21, "spin–orbit": -0.06}, "dissociation_energy_of_RhH2Cl⁺_into_these_in_ωB97M-V_eV": 1.32}, {"dissociative ionisation": "e⁻ + RhH2Cl → RhHCl + H⁺ + 2 e⁻", "eV": {"ωB97M-V": 16.1, "PBE0-D3(BJ)": 16.25, "r²SCAN-D4": 16.43, "B2GP-PLYP-D3(BJ)": 16.3, "CCSD(T)": 16.41}, "agreement": "They agree on its sign, and span 0.33 eV (2% of ωB97M-V's).", "of_which_eV": {"zero-point": -0.23, "spin–orbit": -0.04}, "dissociation_energy_of_RhH2Cl⁺_into_these_in_ωB97M-V_eV": 6.91}, {"dissociative attachment": "e⁻ + RhH2Cl → RhHCl⁻ + H", "eV": {"ωB97M-V": 0.43, "PBE0-D3(BJ)": 0.43, "r²SCAN-D4": 0.68, "B2GP-PLYP-D3(BJ)": 0.53, "CCSD(T)": 0.61}, "agreement": "They agree on its sign, and span 0.25 eV (58% of ωB97M-V's).", "of_which_eV": {"zero-point": -0.28, "spin–orbit": -0.09}, "dissociation_energy_of_RhH2Cl⁻_into_these_in_ωB97M-V_eV": 2.88}, {"dissociative attachment": "e⁻ + RhH2Cl → RhHCl + H⁻", "eV": {"ωB97M-V": 1.88, "PBE0-D3(BJ)": 2.02, "r²SCAN-D4": 2.15, "B2GP-PLYP-D3(BJ)": 2.21, "CCSD(T)": 2.09}, "agreement": "They agree on its sign, and span 0.33 eV (18% of ωB97M-V's).", "of_which_eV": {"zero-point": -0.23, "spin–orbit": -0.04}, "dissociation_energy_of_RhH2Cl⁻_into_these_in_ωB97M-V_eV": 4.32}, {"ion pair": "e⁻ + RhH2Cl → RhHCl⁺ (rearranged) + H⁻ + e⁻", "eV": {"ωB97M-V": 9.75, "PBE0-D3(BJ)": 10.04, "r²SCAN-D4": 10.48, "B2GP-PLYP-D3(BJ)": 10.17, "CCSD(T)": 10.16}, "agreement": "They agree on its sign, and span 0.73 eV (7% of ωB97M-V's).", "of_which_eV": {"zero-point": -0.21, "spin–orbit": -0.06}}]}, {"parts": [{"species": "RhH2", "name": "rhodium dihydride", "spins": {"RhH2": "doublet"}, "notes": ["Its ions weren't calculated here."]}, {"species": "Cl", "name": "chlorine atom", "spins": {"Cl": "doublet", "Cl⁺": "triplet", "Cl⁻": "singlet"}, "in_ωB97M-V_eV": {"adiabatic ionisation energy": 12.99, "adiabatic electron affinity": 3.59}}], "thresholds": [{"bond dissociation energy at 0 K": "RhH2Cl → RhH2 + Cl", "eV": {"ωB97M-V": 3.09, "PBE0-D3(BJ)": 3.09, "r²SCAN-D4": 3.28, "B2GP-PLYP-D3(BJ)": 3.15, "CCSD(T)": 3.15}, "agreement": "They agree on its sign, and span 0.19 eV (6% of ωB97M-V's).", "of_which_eV": {"zero-point": -0.12, "spin–orbit": -0.05}}, {"dissociative ionisation": "e⁻ + RhH2Cl → RhH2 + Cl⁺ + 2 e⁻", "eV": {"ωB97M-V": 16.07, "PBE0-D3(BJ)": 16.07, "r²SCAN-D4": 16.31, "B2GP-PLYP-D3(BJ)": 16.03, "CCSD(T)": 16.05}, "agreement": "They agree on its sign, and span 0.28 eV (2% of ωB97M-V's).", "of_which_eV": {"zero-point": -0.12, "spin–orbit": -0.03}, "dissociation_energy_of_RhH2Cl⁺_into_these_in_ωB97M-V_eV": 6.88}, {"dissociative attachment": "e⁻ + RhH2Cl → RhH2 + Cl⁻", "eV": {"ωB97M-V": -0.5, "PBE0-D3(BJ)": -0.43, "r²SCAN-D4": -0.29, "B2GP-PLYP-D3(BJ)": -0.36, "CCSD(T)": -0.37}, "agreement": "They agree on its sign, and span 0.21 eV (42% of ωB97M-V's).", "of_which_eV": {"zero-point": -0.12, "spin–orbit": -0.01}, "dissociation_energy_of_RhH2Cl⁻_into_these_in_ωB97M-V_eV": 1.94}]}], "notes": ["Some or all of the channels that give an ion of RhH2 are missing here, and they may need much less than those given."]}, "structures": [{"species": "RhH2Cl", "spin": "singlet", "spins_relaxed": ["singlet", "triplet", "quintet"], "starts_relaxed": {"by the learned potential": 28, "by DFT": 14}, "in_ωB97X-D3(BJ)": {"parts": [{"part": "Rh", "count": 1, "Hirshfeld_charge_e": 0.34}, {"part": "H", "count": 2, "distances_Å": {"Rh–H": 1.498}, "Hirshfeld_charge_e": -0.04}, {"part": "Cl", "count": 1, "distances_Å": {"Rh–Cl": 2.177}, "Hirshfeld_charge_e": -0.25}], "angles_degrees": {"Cl–Rh–H": [94], "H–Rh–H": [82]}, "zero_point_energy_eV": 0.434, "harmonic_wavenumbers_cm⁻¹": "424 567 576 740 2325 2375", "atoms_Å": "Rh 0.000 0.000 0.000; H 0.468 -0.749 -1.210; H 1.473 0.098 0.251; Cl -0.225 -1.799 1.204"}}, {"species": "RhH2Cl⁺", "spin": "doublet", "⟨S²⟩_in_ωB97M-V": 0.76, "spins_relaxed": ["doublet", "quartet"], "electronic_energies_of_other_low_spins_over_this_one_eV": {"quartet": {"ωB97M-V": 0.11, "PBE0-D3(BJ)": 0.03, "r²SCAN-D4": 0.09, "B2GP-PLYP-D3(BJ)": -0.05}}, "starts_relaxed": {"by the learned potential": 44, "by DFT": 16}, "in_ωB97X-D3(BJ)": {"parts": [{"part": "Rh", "count": 1, "Hirshfeld_charge_e": 0.75, "Hirshfeld_spin": 0.8}, {"part": "H", "count": 2, "distances_Å": {"Rh–H": 1.648}, "Hirshfeld_charge_e": 0.1, "Hirshfeld_spin": 0.0}, {"part": "Cl", "count": 1, "distances_Å": {"Rh–Cl": 2.111}, "Hirshfeld_charge_e": 0.06, "Hirshfeld_spin": 0.19}], "angles_degrees": {"Cl–Rh–H": [89], "H–Rh–H": [31]}, "zero_point_energy_eV": 0.444, "harmonic_wavenumbers_cm⁻¹": "468 528 532 1000 1882 2756", "atoms_Å": "Rh 0.000 0.000 0.000; H 1.018 -0.557 -1.170; H 1.538 -0.337 -0.486; Cl -0.162 -1.965 0.753"}}, {"species": "RhH2Cl⁻", "spin": "doublet", "⟨S²⟩_in_ωB97M-V": 0.75, "spins_relaxed": ["doublet", "quartet"], "starts_relaxed": {"by the learned potential": 24, "by DFT": 9}, "in_ωB97X-D3(BJ)": {"parts": [{"part": "Rh", "count": 1, "Hirshfeld_charge_e": -0.1, "Hirshfeld_spin": 1.0}, {"part": "H", "count": 2, "distances_Å": {"Rh–H": 1.55}, "Hirshfeld_charge_e": -0.17, "Hirshfeld_spin": 0.0}, {"part": "Cl", "count": 1, "distances_Å": {"Rh–Cl": 2.419}, "Hirshfeld_charge_e": -0.57, "Hirshfeld_spin": 0.01}], "angles_degrees": {"Cl–Rh–H": [146], "H–Rh–H": [68]}, "zero_point_energy_eV": 0.35, "harmonic_wavenumbers_cm⁻¹": "175 260 338 722 2026 2131", "atoms_Å": "Rh 0.000 0.000 0.000; H 0.047 0.150 -1.542; H 1.169 0.904 -0.470; Cl -1.139 -0.997 1.888"}}], "notes_on_the_results": {"doubts": ["ωB97M-V is 0.42 eV from CCSD(T) for e⁻ + RhH2Cl → RhHCl⁺ (rearranged) + H⁻ + e⁻ (and over 0.35 eV for 1 more threshold), so the main value is unsure.", "One start of RhH2Cl rearranged or fell apart, and ended 0.2 eV lower in the search's def2-SVP. The values are for the intact form.", "The methods disagree on the spin of RhH2Cl⁺: the quartet is lower in B2GP-PLYP-D3(BJ), by up to 0.05 eV. The relaxed RhH2Cl⁺ is taken as the doublet in every method.", "In the reference determinant of B2GP-PLYP-D3(BJ), RhH2Cl⁺ is a mixture of spins (⟨S²⟩ is 0.94, against 0.75 for a pure doublet), which makes B2GP-PLYP-D3(BJ) less sure."]}, "run_times": ["search over shapes, conformers and spins, with the learned potential OrbMol-v2, 3 runs (3 to 4 atoms): 13 to 18 s each on 4 vCPUs (AMD EPYC).", "ωB97X-D3(BJ) relaxations of a neutral species, with its vibrations, and its single points in four functionals and with spin–orbit coupling, and its ions at that structure, its Hartree–Fock orbitals and its dipole in small fields, in PySCF, 4 runs (1 to 4 atoms): 6 to 554 s each on 4 vCPUs (AMD EPYC).", "CCSD(T) in a quadruple-zeta basis, in PySCF, 6 runs (3 to 4 atoms): 69 to 328 s each on 8 vCPUs (AMD EPYC, Intel Xeon).", "search over the ions' shapes, conformers and spins, with the learned potential OrbMol-v2, 2 runs (3 to 4 atoms): 27 to 32 s each on 4 vCPUs (AMD EPYC).", "ωB97X-D3(BJ) relaxations of a cation, with its vibrations, and its single points in four functionals and with spin–orbit coupling, in PySCF, 4 runs (1 to 4 atoms): 4 to 458 s each on 4 vCPUs (AMD EPYC).", "ωB97X-D3(BJ) relaxations of an anion, with its vibrations, and its single points in four functionals and with spin–orbit coupling, in PySCF, 4 runs (1 to 4 atoms): 4 to 638 s each on 4 vCPUs (AMD EPYC).", "CCSD(T) in a quadruple-zeta basis, in PySCF, 7 runs (1 to 3 atoms): 4 to 48 s each on 4 vCPUs (AMD EPYC).", "ωB97X-D3(BJ) relaxations of a neutral species, with its vibrations, and its single points in four functionals and with spin–orbit coupling, in PySCF (3 atoms): 86 s on 4 vCPUs (AMD EPYC).", "a repeat of a neutral's Hartree–Fock orbitals, in PySCF (4 atoms): 13 s on 16 vCPUs (AMD EPYC)."]}